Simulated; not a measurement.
{"material": "amorphous Ti₀.₉Zr₀.₁O₂ on monolayer MoS₂", "family": "amorphous insulators on monolayer channels", "design": {"channel": "MoS2", "host": "Ti", "guest": "Zr", "share": 0.1, "nitrogen": 0}, "what": "one cell of amorphous Ti₀.₉Zr₀.₁O₂", "formula": "Ti31Zr3O68", "method": "Quenched from the melt with the learned potential PET-MAD, which also gave the vibrations, and relaxed with its cell in r²SCAN (our DFT code). The gap with vibrations is from one snapshot, so its difference from the gap at rest is noisy. A gap is at Γ. It passes over one filled level for every 20 anions, and up to as many empty ones that are spread over fewer than ten atoms. Our DFT code is version 0.2.0, and VASP is version 6.6.1, in our patched build r10. PET-MAD gives forces in two ways, as the gradient of its energy and by a quicker direct prediction, which needn't agree with it. This cell was quenched with the gradient, and the glasses in the method's own check against measurements with the direct forces. The optical permittivity is from r²SCAN in VASP.", "check_against_measurements": {"summary": "This method failed its check, against 20 barriers for holes by photoemission on MoS₂ and WS₂ of one or more layers. A change of insulator was 1.31 eV off (root mean square), where 0.5 was allowed and predicting no change gives 1.28. The values were 1.0 eV off, and the worst, one each of TiO₂ and ZnO, 2.5 eV. Three changes of channel on silica were 0.95 eV off, against 0.57. Six conduction edges by internal photoemission were from 0.4 eV too low to 1.4 eV too high. These figures are from before hydrogen was tethered to the anions in the melt. The channel's gap, which the barrier for electrons subtracts, is unchecked, as are the density, the permittivity and the bonds.", "properties": {}}, "caveats": ["By our own rule, a cell is partly crystallised if its cations' strongest Bragg peak is over half a perfect crystal's. Glassy ones have 0.15 to 0.4 of it, and some lie between.", "The hybrid's gaps of these glasses can miss those of real films by about 2 eV either way. Silica's is 9.9 eV against a measured 8.9 (Afanas'ev and Stesmans, 2000)."], "quench_ps": 14.4, "partly_crystallised": false, "density_g_cm3": 3.406, "optical_permittivity_zz": 4.489, "gap_ev": {"r2scan": 3.396, "hse06": 4.593, "dielectric_dependent_pbe0": 5.098, "dielectric_dependent_pbe0_with_vibrations": 4.671}, "cations": {"Ti": {"anions_around": 5.129, "median_bond_angstrom": 1.9}, "Zr": {"anions_around": 5.667, "median_bond_angstrom": 2.117}}, "largest_force_left_ev_angstrom": 0.059, "structure_from_learned_potential": {"lattice_angstrom": [[11.178, 0.0, 0.0], [0.0, 11.178, 0.0], [0.0, 0.0, 11.178]], "sites_fractional": [["O", 0.4189, 0.5993, 0.5123], ["Ti", 0.0033, 0.1389, 0.6939], ["Ti", 0.5246, 0.0929, 0.4576], ["Ti", 0.9375, 0.6507, 0.3962], ["O", 0.9881, 0.5619, 0.2581], ["O", 0.9728, 0.1132, 0.5167], ["O", 0.1489, 0.9266, 0.5167], ["Ti", 0.5568, 0.0192, 0.7603], ["Ti", 0.6865, 0.6953, 0.2133], ["Zr", 0.7309, 0.7383, 0.8495], ["O", 0.9594, 0.7421, 0.0947], ["O", 0.1439, 0.3642, 0.3824], ["Ti", 0.153, 0.8668, 0.6782], ["Ti", 0.2154, 0.4505, 0.9841], ["O", 0.3047, 0.7949, 0.38], ["O", 0.8009, 0.9433, 0.5121], ["O", 0.9859, 0.1822, 0.2915], ["O", 0.4757, 0.9414, 0.8733], ["Ti", 0.2729, 0.6694, 0.4747], ["O", 0.5093, 0.387, 0.751], ["Ti", 0.7193, 0.4442, 0.0501], ["Ti", 0.9622, 0.9476, 0.5117], ["O", 0.6099, 0.7549, 0.5003], ["O", 0.2873, 0.3819, 0.5804], ["O", 0.1938, 0.1617, 0.1431], ["O", 0.6307, 0.1356, 0.3447], ["O", 0.281, 0.5007, 0.8145], ["O", 0.7681, 0.3503, 0.9157], ["O", 0.278, 0.2737, 0.7714], ["Ti", 0.7333, 0.2731, 0.7665], ["O", 0.7462, 0.0852, 0.1101], ["O", 0.9933, 0.9578, 0.6736], ["Ti", 0.4104, 0.293, 0.6678], ["O", 0.5767, 0.6496, 0.8453], ["O", 0.2388, 0.728, 0.6277], ["O", 0.0679, 0.2842, 0.6236], ["O", 0.3128, 0.7338, 0.8645], ["Ti", 0.3395, 0.875, 0.9458], ["O", 0.1169, 0.6002, 0.9518], ["O", 0.1762, 0.8873, 0.0037], ["O", 0.5056, 0.1661, 0.1187], ["O", 0.6523, 0.1419, 0.8098], ["Ti", 0.168, 0.3897, 0.7028], ["O", 0.3545, 0.2802, 0.2667], ["O", 0.4449, 0.2345, 0.5054], ["O", 0.3022, 0.5537, 0.3171], ["Ti", 0.2816, 0.1082, 0.819], ["O", 0.8258, 0.4507, 0.7023], ["O", 0.065, 0.7587, 0.7668], ["Ti", 0.0432, 0.1212, 0.1558], ["O", 0.2106, 0.1438, 0.4277], ["O", 0.9112, 0.4621, 0.0405], ["Ti", 0.5587, 0.6159, 0.4395], ["O", 0.3281, 0.3334, 0.0051], ["O", 0.8914, 0.2162, 0.7872], ["O", 0.5769, 0.9969, 0.5828], ["O", 0.9656, 0.8064, 0.4168], ["O", 0.7755, 0.871, 0.9583], ["O", 0.116, 0.6106, 0.4345], ["Ti", 0.9412, 0.3268, 0.9386], ["O", 0.97, 0.9706, 0.1273], ["O", 0.1584, 0.9506, 0.2548], ["O", 0.8676, 0.6207, 0.8566], ["O", 0.7167, 0.8525, 0.2027], ["O", 0.7782, 0.6469, 0.332], ["Ti", 0.2958, 0.2762, 0.4132], ["Ti", 0.1475, 0.5084, 0.3015], ["Ti", 0.6988, 0.851, 0.5926], ["Ti", 0.0101, 0.5905, 0.0878], ["O", 0.7044, 0.3407, 0.1726], ["O", 0.8, 0.7308, 0.6721], ["Ti", 0.6474, 0.1856, 0.1888], ["Zr", 0.3549, 0.67, 0.1759], ["O", 0.3551, 0.5612, 0.0356], ["Ti", 0.3476, 0.2105, 0.1067], ["O", 0.4256, 0.1269, 0.7186], ["Ti", 0.7833, 0.4191, 0.5413], ["O", 0.1732, 0.6988, 0.1749], ["O", 0.891, 0.5697, 0.5284], ["Ti", 0.248, 0.9611, 0.3864], ["O", 0.1438, 0.4609, 0.1308], ["O", 0.4061, 0.0147, 0.3857], ["Ti", 0.0195, 0.2525, 0.4323], ["O", 0.3975, 0.8187, 0.0859], ["O", 0.6487, 0.4888, 0.4831], ["O", 0.5306, 0.6519, 0.2699], ["O", 0.9686, 0.2121, 0.0402], ["O", 0.3218, 0.0863, 0.9683], ["O", 0.0922, 0.3704, 0.8826], ["Ti", 0.1833, 0.6496, 0.8073], ["O", 0.2588, 0.9471, 0.7688], ["O", 0.7132, 0.28, 0.6068], ["O", 0.5691, 0.4408, 0.9955], ["Ti", 0.8068, 0.9364, 0.0976], ["Ti", 0.9127, 0.5942, 0.7052], ["Ti", 0.0978, 0.8441, 0.1306], ["O", 0.6623, 0.8848, 0.7506], ["O", 0.8914, 0.3447, 0.442], ["O", 0.7175, 0.6131, 0.0779], ["O", 0.1132, 0.1207, 0.8014], ["O", 0.0782, 0.5339, 0.7024], ["Zr", 0.4659, 0.5213, 0.8804]]}, "structure_after_r2scan": {"lattice_angstrom": [[11.037, -0.16, -0.118], [-0.16, 11.254, -0.233], [-0.118, -0.233, 11.178]], "sites_fractional": [["O", 0.4132, 0.5886, 0.5063], ["Ti", 0.9954, 0.1396, 0.691], ["Ti", 0.5379, 0.0949, 0.4584], ["Ti", 0.9393, 0.6458, 0.3965], ["O", 0.9869, 0.5583, 0.2562], ["O", 0.9679, 0.1082, 0.5126], ["O", 0.156, 0.9264, 0.5201], ["Ti", 0.5554, 0.0182, 0.7582], ["Ti", 0.6876, 0.6989, 0.2194], ["Zr", 0.7279, 0.7413, 0.8463], ["O", 0.9569, 0.7452, 0.0958], ["O", 0.1471, 0.357, 0.3871], ["Ti", 0.148, 0.8595, 0.6732], ["Ti", 0.2174, 0.4526, 0.9872], ["O", 0.31, 0.7907, 0.3764], ["O", 0.7998, 0.9284, 0.4983], ["O", 0.9783, 0.1855, 0.2886], ["O", 0.473, 0.9458, 0.8727], ["Ti", 0.2741, 0.6694, 0.4713], ["O", 0.5265, 0.373, 0.7599], ["Ti", 0.7263, 0.4453, 0.0557], ["Ti", 0.9624, 0.9429, 0.505], ["O", 0.5992, 0.7509, 0.5075], ["O", 0.2957, 0.3705, 0.5865], ["O", 0.1861, 0.1622, 0.1434], ["O", 0.6407, 0.145, 0.347], ["O", 0.2861, 0.5005, 0.8147], ["O", 0.7631, 0.357, 0.9121], ["O", 0.2837, 0.2716, 0.7773], ["Ti", 0.7181, 0.2853, 0.758], ["O", 0.7478, 0.0878, 0.1147], ["O", 0.9888, 0.9521, 0.6673], ["Ti", 0.4143, 0.2818, 0.6727], ["O", 0.576, 0.6437, 0.8509], ["O", 0.2428, 0.7301, 0.6242], ["O", 0.0703, 0.2765, 0.6224], ["O", 0.3094, 0.7394, 0.8637], ["Ti", 0.3392, 0.8805, 0.9496], ["O", 0.1176, 0.6, 0.949], ["O", 0.174, 0.8917, 0.002], ["O", 0.5065, 0.1743, 0.1225], ["O", 0.6479, 0.1481, 0.8035], ["Ti", 0.1724, 0.3867, 0.7066], ["O", 0.356, 0.2811, 0.2716], ["O", 0.4503, 0.2278, 0.5094], ["O", 0.2959, 0.5563, 0.3076], ["Ti", 0.2769, 0.1072, 0.8201], ["O", 0.8201, 0.4557, 0.6996], ["O", 0.0551, 0.7406, 0.7499], ["Ti", 0.0298, 0.1359, 0.1457], ["O", 0.2156, 0.1366, 0.4273], ["O", 0.9149, 0.4686, 0.0329], ["Ti", 0.5547, 0.6102, 0.4367], ["O", 0.3267, 0.3353, 0.012], ["O", 0.8839, 0.2257, 0.777], ["O", 0.5852, 0.9989, 0.5827], ["O", 0.9769, 0.8006, 0.412], ["O", 0.7706, 0.8709, 0.9651], ["O", 0.1171, 0.602, 0.4365], ["Ti", 0.9377, 0.3332, 0.9273], ["O", 0.9717, 0.9773, 0.1277], ["O", 0.1679, 0.9425, 0.2593], ["O", 0.8643, 0.6273, 0.8546], ["O", 0.7223, 0.8563, 0.2137], ["O", 0.7754, 0.6483, 0.3391], ["Ti", 0.3003, 0.2708, 0.418], ["Ti", 0.1444, 0.4958, 0.3031], ["Ti", 0.698, 0.8511, 0.5923], ["Ti", 0.0154, 0.5993, 0.0901], ["O", 0.7182, 0.344, 0.1766], ["O", 0.7988, 0.7348, 0.6718], ["Ti", 0.6524, 0.1926, 0.1925], ["Zr", 0.3532, 0.6813, 0.1795], ["O", 0.3565, 0.5669, 0.0366], ["Ti", 0.3452, 0.213, 0.1089], ["O", 0.4166, 0.1161, 0.7148], ["Ti", 0.7806, 0.4204, 0.542], ["O", 0.1689, 0.7039, 0.1651], ["O", 0.8928, 0.5732, 0.5308], ["Ti", 0.2563, 0.9602, 0.391], ["O", 0.1427, 0.4604, 0.1293], ["O", 0.4183, 0.0119, 0.3828], ["Ti", 0.0165, 0.2499, 0.4359], ["O", 0.3995, 0.8249, 0.0881], ["O", 0.6457, 0.4885, 0.4792], ["O", 0.5288, 0.6542, 0.2705], ["O", 0.9587, 0.2219, 0.0297], ["O", 0.3207, 0.0899, 0.9703], ["O", 0.0953, 0.3708, 0.878], ["Ti", 0.1844, 0.6439, 0.8076], ["O", 0.2469, 0.9444, 0.7735], ["O", 0.704, 0.2799, 0.5968], ["O", 0.5692, 0.4382, 0.0088], ["Ti", 0.8041, 0.9398, 0.1055], ["Ti", 0.9183, 0.6085, 0.7057], ["Ti", 0.0975, 0.8506, 0.1286], ["O", 0.6607, 0.8865, 0.7517], ["O", 0.894, 0.3453, 0.4476], ["O", 0.7234, 0.6125, 0.0877], ["O", 0.1069, 0.1235, 0.8006], ["O", 0.0816, 0.5234, 0.7001], ["Zr", 0.4719, 0.5108, 0.8884]]}, "run_times": ["r²SCAN and HSE06 on the channel in our DFT code, 2 runs (3 to 12 atoms): 8 to 30 s each on 16 vCPUs (AMD EPYC, Intel Xeon).", "melt and quench of the film with PET-MAD, 16 runs (126 atoms): 878 to 4,429 s each on 4 vCPUs (AMD EPYC, Intel Xeon).", "relaxation of the sheet on the film with PET-MAD and D3, 16 runs (162 atoms): 410 to 1,611 s each on 4 vCPUs (AMD EPYC, Intel Xeon).", "r²SCAN+rVV10 relaxation of the stack in our DFT code, 15 runs (162 atoms): 62 to 128 s each on 16 vCPUs (AMD EPYC, Intel Xeon).", "melt, quench and vibrations of the glass with PET-MAD, on its energy's gradient, 6 runs (102 atoms): 3,658 to 3,861 s each on 4 vCPUs (AMD EPYC).", "r²SCAN relaxation of the glass in our DFT code, 6 runs (102 atoms): 208 to 464 s each on 16 vCPUs (AMD EPYC, Intel Xeon).", "levels of the glass in our DFT code, once with HSE06 and twice with dielectric-dependent PBE0, 6 runs (102 atoms): 257 to 1,268 s each on 16 vCPUs (AMD EPYC, Intel Xeon).", "r²SCAN+rVV10 relaxation of the stack in our DFT code, with no result as it stopped with an error, 2 runs: 146 to 153 s each on 16 vCPUs (AMD EPYC)."]}